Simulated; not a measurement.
{"formula": "C10H12ClN3O", "space_group": "P-1", "property": "relaxed structure and formation energy", "method": {"name": "r²SCAN+rVV10", "program": "dft", "known_error": "On molecular and organic crystals with hydrogen in our tests, none with a Hubbard U, it put 14 formation energies 0.1 eV per atom below their measured enthalpies, and made volumes 5% too small, on average. Its competing phases and elements may have used any of our builds. Put on one zero, their energies agreed within 0.13 meV per atom in nine of ten, but about one magnetic run in fifty ended in another state."}, "notes": ["The hull is built from a list of measured and predicted phases of these elements, in the same method. Most of those were relaxed by a learned potential and then loosely by DFT, which in a few left the potential's cell as it was.", "The formation energy leaves out zero-point energy, which matters with so much hydrogen, and in our tests those of compounds rich in N–H bonds lay 0.06 to 0.19 eV per atom below their measured enthalpies.", "The cohesive energy is relative to free atoms, and not to free molecules.", "An organic compound can lie far above the hull and still keep, since its bonds change only over high barriers.", "The groups are judged by their atoms' distances, and leave out bonds to metals.", "A label such as C1 counts that element's sites, in the structure's order.", "The formation energy is relative to graphite, H₂ molecules, O₂ molecules, N₂ molecules and Cl₂ molecules.", "Our list of phases has no other structure of this formula, so none was compared.", "In a crystal of molecules, the gap in r²SCAN+rVV10 was typically 35 to 45% narrower than by G₀W₀ in our tests."], "values": {"formation_energy_eV_per_atom": -0.235, "energy_above_hull_meV_per_atom": 151, "cohesive_energy_eV_per_atom": 4.82, "band_gap_eV": 3.25, "gap_is_direct": false, "least_direct_gap_eV": 3.29, "density_g_per_cm3": 1.51, "volume_Å3_per_atom": 9.19, "magnetic_order": "none", "covalent_groups_of_non_metals_per_formula_unit": {"C10H12N3O": 1}, "dimensions_of_bonding": 0, "is_polar": false, "nearest_neighbours_Å": {"H–N": 1.02, "C–H": 1.08, "C–O": 1.23, "C–N": 1.32, "C–C": 1.39, "H–Cl": 2.09}, "neighbours": {"C1 and C5": "3 C at 1.39 to 1.49 Å", "C2, C4, C7 and C8": "1 H at 1.08 to 1.09 Å and 2 C at 1.39 to 1.40 Å (C–C–C 117 to 122°)", "C3": "2 H at 1.10 Å (110° apart), 1 N at 1.45 Å and 1 C at 1.49 Å (N–C–C 103°)", "C6": "2 N at 1.32 and 1.34 Å and 1 C at 1.45 Å", "C9": "1 O at 1.23 Å and 2 N at 1.33 and 1.41 Å", "C10": "3 H at 1.09 Å and 1 N at 1.44 Å", "H1": "1 N at 1.02 Å, facing 1 O at 1.95 Å (N–H···O 144°)", "H2, H3, H4, H5, H6, H7, H8, H10 and H11": "1 C at 1.08 to 1.10 Å", "H9 and H12": "1 N at 1.02 to 1.04 Å, facing 1 Cl at 2.09 to 2.25 Å (N–H···Cl 155 to 161°)", "O": "1 C at 1.23 Å", "N1, N2 and N3": "1 H at 1.02 to 1.04 Å and 2 C at 1.32 to 1.45 Å (C–N–C 112 to 124°)", "Cl": "1 H at 2.09 Å"}, "lowest_mixture_of_other_formulas": [{"formula": "C", "share_of_atoms": 0.37}, {"formula": "NH3·H2O", "space_group": "Pbca", "share_of_atoms": 0.259, "formation_energy_eV_per_atom": -0.675}, {"formula": "NH4Cl", "space_group": "P-43m", "share_of_atoms": 0.222, "formation_energy_eV_per_atom": -0.706, "structure_is_from": "the Materials Project"}, {"formula": "NH3", "space_group": "P2_13", "share_of_atoms": 0.148, "formation_energy_eV_per_atom": -0.365, "structure_is_from": "the Materials Project"}], "energy_above_that_mixture_meV_per_atom": 151}, "structure": {"cell": {"a": 6.986, "b": 7.813, "c": 10.041, "alpha": 89.04, "beta": 71.56, "gamma": 73.22}, "sites": [["C", "2i", 0.0184, 0.0013, 0.2525], ["C", "2i", 0.0269, 0.1222, 0.6511], ["C", "2i", 0.0701, 0.7996, 0.7373], ["C", "2i", 0.0778, 0.6968, 0.3066], ["C", "2i", 0.166, 0.9434, 0.1181], ["C", "2i", 0.177, 0.1028, 0.0435], ["C", "2i", 0.2218, 0.6395, 0.1713], ["C", "2i", 0.2684, 0.7626, 0.0745], ["C", "2i", 0.3142, 0.2548, 0.8385], ["C", "2i", 0.4701, 0.3579, 0.614], ["H", "2i", 0.0115, 0.3721, 0.0931], ["H", "2i", 0.0355, 0.7339, 0.6559], ["H", "2i", 0.0471, 0.5966, 0.38], ["H", "2i", 0.142, 0.0824, 0.5465], ["H", "2i", 0.241, 0.7566, 0.7194], ["H", "2i", 0.297, 0.4972, 0.1435], ["H", "2i", 0.3321, 0.4115, 0.5798], ["H", "2i", 0.3787, 0.7193, 0.9687], ["H", "2i", 0.398, 0.9782, 0.8567], ["H", "2i", 0.3943, 0.6985, 0.4792], ["H", "2i", 0.4972, 0.4655, 0.6665], ["H", "2i", 0.4846, 0.9153, 0.3303], ["O", "2i", 0.2131, 0.4064, 0.8952], ["N", "2i", 0.0423, 0.2454, 0.1248], ["N", "2i", 0.3039, 0.1007, 0.912], ["N", "2i", 0.4439, 0.2165, 0.706], ["Cl", "2i", 0.3932, 0.2123, 0.308]], "relaxed_in": "r²SCAN+rVV10", "before_relaxation": {"source": "a measured one from the Crystallography Open Database", "space_group": "P-1", "cell": {"a": 7.117, "b": 7.79, "c": 10.303, "alpha": 89.48, "beta": 70, "gamma": 74.61}, "sites": [["C", "2i", 0.0164, 0.0014, 0.2513], ["C", "2i", 0.0278, 0.1215, 0.6523], ["C", "2i", 0.074, 0.7998, 0.7386], ["C", "2i", 0.0791, 0.6993, 0.307], ["C", "2i", 0.1641, 0.9437, 0.119], ["C", "2i", 0.1737, 0.103, 0.0436], ["C", "2i", 0.225, 0.6424, 0.1737], ["C", "2i", 0.2702, 0.7644, 0.0767], ["C", "2i", 0.31, 0.2529, 0.8385], ["C", "2i", 0.4688, 0.3525, 0.6146], ["H", "2i", 0.013, 0.344, 0.099], ["H", "2i", 0.0473, 0.74, 0.6674], ["H", "2i", 0.0527, 0.615, 0.3702], ["H", "2i", 0.1255, 0.0851, 0.5636], ["H", "2i", 0.2229, 0.768, 0.7194], ["H", "2i", 0.2927, 0.5214, 0.1496], ["H", "2i", 0.3476, 0.3939, 0.5892], ["H", "2i", 0.3668, 0.7279, 0.9877], ["H", "2i", 0.387, 0.993, 0.869], ["H", "2i", 0.4111, 0.6945, 0.4672], ["H", "2i", 0.4879, 0.4502, 0.66], ["H", "2i", 0.493, 0.897, 0.319], ["O", "2i", 0.2053, 0.4026, 0.8932], ["N", "2i", 0.0382, 0.2438, 0.1228], ["N", "2i", 0.3013, 0.0994, 0.9132], ["N", "2i", 0.4415, 0.2127, 0.7082], ["Cl", "2i", 0.389, 0.2135, 0.301]]}}, "measured": ["Measured at an unlisted temperature: a = 7.117 Å, b = 7.790 Å, c = 10.303 Å, α = 89.48°, β = 70.00° and γ = 74.61° (Maliha et al., Acta Crystallographica E, 2009; COD 2221052). The relaxed volume is 3.8% smaller. In the measured cell, the relaxed fractional coordinates put every atom but H within 0.09 Å of its measured place, and every H within 0.23 Å. A measured place of H is often rough, above all where it was found with X-rays, which hardly see H and put it too near the atom that it is bonded to."], "notes_on_the_results": {"notes": ["DFT reaches this structure both by itself and after a learned potential has taken the relaxation's first steps. No distortion of lower symmetry was looked for, except any that an order of spins or orbitals brings, so the crystal may be unstable against one.", "The strongest bonds, judged by their lengths, form separate C₁₀H₁₂ON₃ groups and single Cl atoms, and the shortest contact between those is H–O at 1.95 Å. That joins two of one kind of part, and not parts of different kinds. Between atoms other than H it is O–N at 2.83 Å.", "No moments survive from a start with parallel spins.", "The band gap is indirect, from the zone-boundary point k = (0.5, 0, 0.5) to the zone-boundary point k = (0.5, 0, 0). The least direct gap lies at a point near k = (0.33, 0.07, 0.08). Here k is in the reciprocal axes of the conventional cell."]}, "run_times": {"relaxation_and_ground_state": ["The learned potential PET-MAD, first guess at the structure, which DFT may not use (54 atoms): 36 s on 4 vCPUs (AMD EPYC).", "r²SCAN+rVV10 single point, 2 runs (54 atoms, 18 k-points, spin-polarised): 8 to 10 s each on 16 vCPUs (AMD EPYC).", "r²SCAN+rVV10 relaxation, 5 runs (54 atoms): from 9 s (18 k-points, 2 steps) to 31 s (18 k-points, 14 steps) on 16 vCPUs (AMD EPYC), summing to 93 s.", "r²SCAN+rVV10 single point with band energies, 2 runs (54 atoms, 18 k-points): 17 s (bands at 66 k-points) and 18 s (bands at 94 k-points) on 16 vCPUs (AMD EPYC).", "Together these used 41 vCPU-minutes."]}}